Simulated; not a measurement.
{"formula": "Bi3Te4", "space_group": "C2/m", "property": "optical response and colour of a metal", "method": {"name": "r²SCAN+rVV10", "program": "dft", "known_error": "In our tests on 21 metals, its reflectance near 633 nm missed the measured one by 4 percentage points in the median, but by 19 to 28 in copper, TiN and AuAl₂, and in an earlier test by 38 in VN."}, "notes": ["The spectrum is that of independent particles, without local fields or spin–orbit coupling. The free electrons' damping isn't calculated, but taken as 0.1 eV. The transitions between bands are smeared by 0.1 eV, and their lifetimes, which would smooth peaks and dips, are left out.", "A reflectance is a flat surface's at normal incidence, and the colour is that of its mirror reflection in daylight. They and ε are means over polarisations. The film is free-standing and has that mean ε, and the sunlight is AM1.5G. The sphere is far smaller than the wavelength, and a value for a range is a mean over photon energy.", "The lowest plasmon is taken as the first energy at which ε₁ rises through zero with an ε₂ under 2, or under 5 if that zero is sharp. The strongest peak of energy loss can lie far higher. Over 8 eV ε₁ often grazes zero, so the plasmon can be many eV wide, and another zero could have counted. Its energy hasn't been tested against measurement."], "values": {"unscreened_plasma_energy_of_free_electrons_eV": 2.75, "least_unscreened_plasma_energy_over_polarisations_eV": 1.32, "polarisation_of_plasmon_and_onset": "in the direction in which the crystal conducts best", "lowest_plasmon_eV": 15.99, "interband_onset_eV": null, "reflectance_percent": {"450 nm": 59, "550 nm": 61, "633 nm": 58, "650 nm": 57}, "permittivity_at_633_nm": {"ε1": 18, "ε2": 32}, "interband_ε2": {"0.5 eV": 12, "0.75 eV": 12, "1 eV": 12, "1.25 eV": 10, "1.5 eV": 15, "2 eV": 33, "3 eV": 19, "5 eV": 5.2}, "colour_CIELAB": {"L*": 82, "a*": -3, "b*": 2, "C*": 3}, "sunlight_absorbed_by_an_opaque_piece_percent": 47, "daylight_through_a_10_nm_film_percent": 12, "width_of_hyperbolic_range_eV": 0.11, "absorption_of_a_small_sphere_in_water_um2_per_um3": {"400 to 700 nm": 10, "700 to 1350 nm": 2.4}, "mean_interband_ε2_from_800_to_2500_nm": 12}, "structure": {"cell": {"a": 16.607, "b": 4.321, "c": 7.822, "beta": 113.48}, "sites": [["Bi", "2a", 0, 0, 0], ["Bi", "4i", 0.2594, 0, 0.2781], ["Te", "4i", 0.1242, 0, 0.4586], ["Te", "4i", 0.371, 0, 0.0271]], "relaxed_in": "r²SCAN+rVV10", "starting_structure": "a calculated one from the Alexandria database"}, "ground_state": {"method": "r²SCAN+rVV10", "program": "dft", "energy_above_hull_meV_per_atom": 107, "magnetic_order": "none"}, "notes_on_the_results": {"notes": ["The free electrons' plasma energy is 2.75 eV (3.5 at 53° from a, 2.9 along b and 1.3 at 29° from c). The plasmon is given for light polarised in the direction in which the crystal conducts best. That polarisation's ε₁ first rises through zero at 0.61 eV, but with an ε₂ of 22 that is too damped to count as a plasmon. The lowest zero that is sharp, or has little loss, is the plasmon at 15.99 eV.", "Up to 8 eV, the mean ε₂ of the transitions between bands has local peaks of 13 at 0.6 eV and 35 at 2.1 eV. For light polarised in the direction in which the crystal conducts best, the ε₂ of the transitions between bands is already over 1 at 0.3 eV, the lowest energy that is looked at, so no onset is given. A clear window, in which it stays under 1 just above the plasmon, is looked for only where the plasmon lies under 5 eV.", "At 633 nm, depending on the polarisation, the reflectance runs from 56 to 60%, a contrast of 4 points.", "The absorption of a small sphere of it in water has no strong, clear peak between 0.5 and 5 eV, but rises to 91 μm² per μm³ by 5 eV. The sphere's plasmon needs ε₁ near −3.5 and a small ε₂.", "From 0.31 eV to 0.42 eV the crystal is hyperbolic: ε₁ is negative for one polarisation and positive for another, and in both larger in size than ε₂. The loss matters least at 0.34 eV, where ε is −61 + 41i at 54° from a and 10 + 6.4i at 30° from c. Its lower end is set by the positive ε₁, and just beyond it ε is 7.0 + 8.0i at 30° from c. Its upper end is set by the negative ε₁, and just beyond it ε is −28 + 28i at 55° from a.", "The remaining notes are on the crystal's structure and ground state.", "Another structure of this formula, one built by analogy with a form of Bi₃Se₄, in space group R-3m, lies 37 meV per atom below the crystal.", "Spin–orbit coupling takes the ground state's density of states at the Fermi level from 0.38 to 0.50 per eV per atom."]}, "run_times": {"this_property": ["r²SCAN+rVV10 single point with independent-particle optics (7 atoms, 240 k-points, 60-point k-mesh for the optics, 124 bands, k·p interpolation between the k-points): 23 s on 16 vCPUs (AMD EPYC)."]}}